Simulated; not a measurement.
{"formula": "KCaCu2Cl6", "space_group": "P-1", "property": "magnetic ground state among collinear orders", "method": {"name": "r²SCAN+rVV10", "program": "dft", "known_error": "On oxides and halides that come out as metals without a U in our tests, it told rightly whether a magnet has a net moment or is an antiferromagnet in 25 of 44, and gave moments to 32 of 38 that have no magnetic order. Its competing phases and elements may have used any of our builds. Put on one zero, their energies agreed within 0.13 meV per atom in nine of ten, but about one magnetic run in fifty ended in another state."}, "notes": ["The moments are spins alone, and a site's is that within a sphere whose radius is about 0.4 of its atom's shortest bond.", "A label such as Cl1 counts that element's sites, in the structure's order.", "r²SCAN binds monovalent Cu in halides too weakly against divalent Cu and the metal, by 0.3 to 0.5 eV for each Cu atom in our tests against measurement. So it makes the real CuCl, CuBr and CuI unstable, and halides with less Cu too stable.", "Without a U, r²SCAN+rVV10 can turn an insulating oxide or halide with moments into a metal.", "r²SCAN+rVV10 can give a metal moments that are too large, or that the real one lacks, and can choose the wrong order."], "caution": "Some of these results are doubtful; see the notes after them.", "values": {"magnetic_order": "ferromagnetic", "kind_of_order_is_decided_in_this_method": false, "net_moment_μB_per_formula_unit": 1.0, "magnetisation_T": 0.043, "site_moments_μB": {"Cu": 0.35, "Cl1": 0.04, "Cl3": 0.03}, "spin_polarisation_at_fermi_level_percent": -100, "whole_band_gap_of_the_insulating_spin_eV": 4.41, "list_of_orders": [{"order": "parallel spins", "energy_meV_per_magnetic_atom": 0}, {"order": "spins opposed in none of the Cu–Cu pairs at 4.56 Å, none at 5.01 Å, none at 5.12 Å and all at 5.49 Å", "energy_meV_per_magnetic_atom": 0.8}, {"order": "spins opposed in none of the Cu–Cu pairs at 4.56 Å, all at 5.01 Å, all at 5.12 Å and none at 5.49 Å", "energy_meV_per_magnetic_atom": 2.2}, {"order": "spins opposed in none of the Cu–Cu pairs at 4.56 Å, all at 5.01 Å, all at 5.12 Å and all at 5.49 Å", "energy_meV_per_magnetic_atom": 2.8}, {"order": "spins opposed in all of the Cu–Cu pairs at 4.56 Å, none at 5.01 Å, none at 5.12 Å and none at 5.49 Å", "energy_meV_per_magnetic_atom": 6.6}]}, "structure": {"cell": {"a": 6.593, "b": 6.922, "c": 7.647, "alpha": 91.43, "beta": 114.47, "gamma": 116.96}, "sites": [["K", "1a", 0, 0, 0], ["Ca", "1g", 0, 0.5, 0.5], ["Cu", "2i", 0.4931, 0.2305, 0.7131], ["Cl", "2i", 0.188, 0.2701, 0.7348], ["Cl", "2i", 0.1941, 0.4466, 0.2639], ["Cl", "2i", 0.4491, 0.8993, 0.7233]], "relaxed_in": "r²SCAN+rVV10", "starting_structure": "a calculated one from the Alexandria database"}, "ground_state": {"method": "r²SCAN+rVV10", "program": "dft", "energy_above_hull_meV_per_atom": 83}, "notes_on_the_results": {"notes": ["By their coarse meshes of k-points, the list's energies can be several meV off.", "The polarisation is averaged over about 0.1 eV, and is negative since it favours the minority spin.", "The magnetic order is undecided, since the lowest states are too close to rank with confidence. One of them has opposed spins and no net moment, and the values are for another.", "This is the lowest state found from 23 collinear starts. The list's distances and energies, per Cu, are from rougher runs with fewer k-points, on the structure relaxed from parallel spins. With the full k-points, and relaxed only where that promised a gain, the best other state lies 0.8 meV per Cu higher. The list leaves out further states, from +5.2 up.", "It is a half-metal, with its gap in the majority spin."]}}